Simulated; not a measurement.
{"formula": "InBO3", "space_group": "Pnma", "property": "relaxed structure and formation energy", "method": {"name": "r²SCAN", "program": "dft", "known_error": "On oxides and halides in our tests, it missed measured formation enthalpies by 0.07 eV per atom and volumes by 1% on average. Its competing phases and elements may have used any of our builds. Put on one zero, their energies agreed within 0.13 meV per atom in nine of ten, but about one magnetic run in fifty ended in another state."}, "notes": ["A learned potential took the relaxation's first steps, and DFT finished it. No distortion of lower symmetry was looked for, except any that an order of spins or orbitals brings, so the crystal may be unstable against one.", "The hull is built from a list of measured and predicted phases of these elements, in the same method. Most of those were relaxed by a learned potential and then loosely by DFT, which in a few left the potential's cell as it was.", "A label such as O1 counts that element's sites, in the structure's order.", "The gap in r²SCAN is typically 20 to 30% too narrow, by our tests."], "structure": {"cell": {"a": 6.068, "b": 7.857, "c": 4.53}, "sites": [["In", "4a", 0, 0, 0], ["B", "4c", 0.1304, 0.25, 0.4903], ["O", "4c", 0.04, 0.25, 0.2134], ["O", "8d", 0.1805, 0.0981, 0.6282]], "relaxed_in": "r²SCAN", "before_relaxation": {"source": "a calculated one from the Alexandria database", "space_group": "Pnma", "cell": {"a": 6.152, "b": 7.946, "c": 4.583}, "sites": [["In", "4a", 0, 0, 0], ["B", "4c", 0.1315, 0.25, 0.4902], ["O", "4c", 0.0419, 0.25, 0.2145], ["O", "8d", 0.1807, 0.0983, 0.6273]]}}, "values": {"formation_energy_eV_per_atom": -2.243, "energy_above_hull_meV_per_atom": 45, "cohesive_energy_eV_per_atom": 5.67, "band_gap_eV": 3.36, "gap_is_direct": false, "least_direct_gap_eV": 3.47, "density_g_per_cm3": 5.34, "volume_Å3_per_atom": 10.8, "magnetic_order": "none", "dimensions_of_bonding": 3, "is_polar": false, "nearest_neighbours_Å": {"B–O": 1.37, "In–O": 2.15}, "neighbours": {"In": "6 O (2 at 2.15, 2 at 2.17 and 2 at 2.20 Å) [InO₆ octahedron, angles 83 to 97°]", "B": "3 O (1 at 1.37 and 2 at 1.38 Å)", "O1": "1 B at 1.37 Å and 2 In at 2.20 Å", "O2": "1 B at 1.38 Å and 2 In at 2.15 and 2.17 Å"}, "shortest_distances_of_other_pairs_Å": {"In–In": 3.79}, "lowest_mixture_of_other_formulas": [{"formula": "B2O3", "space_group": "P3_121", "share_of_atoms": 0.5, "formation_energy_eV_per_atom": -2.544, "structure_is_from": "the Materials Project"}, {"formula": "In2O3", "space_group": "Ia-3", "share_of_atoms": 0.5, "formation_energy_eV_per_atom": -1.851, "structure_is_from": "the Materials Project"}], "energy_above_that_mixture_meV_per_atom": -45}, "measured": ["Measured on InBO3 (calcite type, R-3c): band gap 5.3 eV (powder).", "Measured on InBO3 (R-3c): band gap 5.4 eV (powder).", "Measured on InBO3 (R-3c): volume 10.36 Å³/atom (296 K, diffraction)."], "notes_on_the_results": {"notes": ["Through its 6 O, In shares corners with 6 In (In–O–In 123 to 126°) and 6 B. Through its 3 O, B shares corners with 6 In.", "The formation energy is relative to tetragonal In, α-rhombohedral B and O₂ molecules.", "The crystal lies 45 meV per atom above another structure of this formula, a measured one (COD 2010257) in space group R-3c. That structure has a formation energy of −2.287 eV per atom and 10.5 Å³ per atom, and is listed with 10 atoms in its primitive cell. On its own mesh of k-points, that structure's gap is 3.6 eV in r²SCAN.", "No moments survive from a start with parallel spins.", "The band gap is indirect, from a point near k = (0, 0, 0.39) to Γ. The least direct gap lies at Γ. Here k is in the reciprocal axes of the conventional cell."]}, "run_times": {"relaxation_and_ground_state": ["The learned potential PET-MAD, first guess at the structure, which DFT may not use (20 atoms): 14 s on 4 vCPUs (AMD EPYC).", "r²SCAN single point, 2 runs (20 atoms): 14 s (168 k-points) and 16 s (54 k-points, spin-polarised) on 4 vCPUs (AMD EPYC).", "r²SCAN relaxation (20 atoms, 54 k-points, 5 steps): 8 s on 16 vCPUs (AMD EPYC).", "r²SCAN single point with band energies (20 atoms, 54 k-points, bands at 73 k-points): 9 s on 16 vCPUs (AMD EPYC).", "r²SCAN single point with band energies (20 atoms, 54 k-points, bands at 11 k-points): 13 s on 4 vCPUs (AMD EPYC).", "Together these used 8.3 vCPU-minutes."]}}